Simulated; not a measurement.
{"series": "dissociative adsorption, as the crystal changes (reaction: H₂S(g) → SH* + H*; face: (001)-β2(2×4); cover of the other sites: none; site: a threefold atom at the trench's edge and the dimer atom that it bears)", "what_changes": "the crystal", "about": "These values are gathered from the members' own records, and the series may have further members that aren't given here. A pair of members is compared in the methods that have both. The methods disagree on it if two put it in opposite orders, each by more than any stated margin, and it's otherwise too close to tell if one is within that margin. Signs are counted likewise. A percentage is null where the mean size is within the margin. Agreement between methods doesn't show that they're right.", "quantities": [{"quantity": "the barrier from the lowest earlier minimum on the surface to the saddle, in eV", "methods_and_checks": ["Plane-wave PAW DFT on slabs in the DFT code, with no zero-point terms. A learned potential proposed the structures, r²SCAN+rVV10 converged them, and any other method is a single point on those. This sort of step missed our check against measurements. Against 3 measured activation energies of hydrides' and HCl's sticking on Si(001) and Ge(001), with zero-point terms added and the lowest of our mechanisms for each, r²SCAN+rVV10 was off by 0.33 eV on average (98% of their mean size), and too low in each. On the same structures the error was 0.26 eV (77%) in HSE06-D3(BJ), 0.21 eV (62%) in rev-vdW-DF2, 0.19 eV (57%) in RPBE. An apparent activation energy of sticking is only a rough measure of the saddle's energy from the gas. RPBE has no dispersion term, so can put a state that dispersion binds, as it does a large adsorbed molecule, far too high. The methods' agreement is therefore also counted without it."], "members": [{"member": "GaAs, at a threefold atom at the trench's edge and the dimer atom that it bears (bare Ga and bare As)", "r²SCAN+rVV10": 0.73, "HSE06-D3(BJ)": 0.81, "rev-vdW-DF2": 0.73, "RPBE": 0.66, "ωB97M-V": 0.97}, {"member": "InAs, at a threefold atom at the trench's edge and the dimer atom that it bears (bare In and bare As)", "r²SCAN+rVV10": 0.67, "HSE06-D3(BJ)": 0.75, "rev-vdW-DF2": 0.68, "RPBE": 0.62}], "agreement": {"margin": 0.03, "all methods but RPBE": {"on_each_member's_sign": {"agree": 2, "disagree": 0}, "on_each_pair's_order": {"agree": 1, "disagree": 0}}, "all methods": {"on_each_member's_sign": {"agree": 2, "disagree": 0}, "on_each_pair's_order": {"agree": 1, "disagree": 0}}, "HSE06-D3(BJ) against r²SCAN+rVV10": {"on_each_member's_sign": {"agree": 2, "disagree": 0}, "on_each_pair's_order": {"agree": 1, "disagree": 0}, "mean_difference": 0.08, "mean_absolute_difference_as_percent_of_the_mean_size": 11.4, "mean_absolute_difference_in_changes_between_members_as_percent_of_their_mean_size": 0.0}, "rev-vdW-DF2 against r²SCAN+rVV10": {"on_each_member's_sign": {"agree": 2, "disagree": 0}, "on_each_pair's_order": {"agree": 1, "disagree": 0}, "mean_difference": 0.005, "mean_absolute_difference_as_percent_of_the_mean_size": 0.7, "mean_absolute_difference_in_changes_between_members_as_percent_of_their_mean_size": 16.7}, "RPBE against r²SCAN+rVV10": {"on_each_member's_sign": {"agree": 2, "disagree": 0}, "on_each_pair's_order": {"agree": 1, "disagree": 0}, "mean_difference": -0.06, "mean_absolute_difference_as_percent_of_the_mean_size": 8.6, "mean_absolute_difference_in_changes_between_members_as_percent_of_their_mean_size": 33.3}}}, {"quantity": "the largest rise on the whole way from the reactants to the products, any desorption included, in eV", "methods_and_checks": ["Plane-wave PAW DFT on slabs in the DFT code, with no zero-point terms. A learned potential proposed the structures, r²SCAN+rVV10 converged them, and any other method is a single point on those. This sort of step missed our check against measurements. Against 3 measured activation energies of hydrides' and HCl's sticking on Si(001) and Ge(001), with zero-point terms added and the lowest of our mechanisms for each, r²SCAN+rVV10 was off by 0.33 eV on average (98% of their mean size), and too low in each. On the same structures the error was 0.26 eV (77%) in HSE06-D3(BJ), 0.21 eV (62%) in rev-vdW-DF2, 0.19 eV (57%) in RPBE. An apparent activation energy of sticking is only a rough measure of the saddle's energy from the gas. RPBE has no dispersion term, so can put a state that dispersion binds, as it does a large adsorbed molecule, far too high. The methods' agreement is therefore also counted without it."], "members": [{"member": "GaAs, at a threefold atom at the trench's edge and the dimer atom that it bears (bare Ga and bare As)", "r²SCAN+rVV10": 0.73, "HSE06-D3(BJ)": 0.81, "rev-vdW-DF2": 0.73, "RPBE": 0.66, "ωB97M-V": 0.97}, {"member": "InAs, at a threefold atom at the trench's edge and the dimer atom that it bears (bare In and bare As)", "r²SCAN+rVV10": 0.67, "HSE06-D3(BJ)": 0.75, "rev-vdW-DF2": 0.68, "RPBE": 0.62}], "agreement": {"margin": 0.03, "all methods but RPBE": {"on_each_member's_sign": {"agree": 2, "disagree": 0}, "on_each_pair's_order": {"agree": 1, "disagree": 0}}, "all methods": {"on_each_member's_sign": {"agree": 2, "disagree": 0}, "on_each_pair's_order": {"agree": 1, "disagree": 0}}, "HSE06-D3(BJ) against r²SCAN+rVV10": {"on_each_member's_sign": {"agree": 2, "disagree": 0}, "on_each_pair's_order": {"agree": 1, "disagree": 0}, "mean_difference": 0.08, "mean_absolute_difference_as_percent_of_the_mean_size": 11.4, "mean_absolute_difference_in_changes_between_members_as_percent_of_their_mean_size": 0.0}, "rev-vdW-DF2 against r²SCAN+rVV10": {"on_each_member's_sign": {"agree": 2, "disagree": 0}, "on_each_pair's_order": {"agree": 1, "disagree": 0}, "mean_difference": 0.005, "mean_absolute_difference_as_percent_of_the_mean_size": 0.7, "mean_absolute_difference_in_changes_between_members_as_percent_of_their_mean_size": 16.7}, "RPBE against r²SCAN+rVV10": {"on_each_member's_sign": {"agree": 2, "disagree": 0}, "on_each_pair's_order": {"agree": 1, "disagree": 0}, "mean_difference": -0.06, "mean_absolute_difference_as_percent_of_the_mean_size": 8.6, "mean_absolute_difference_in_changes_between_members_as_percent_of_their_mean_size": 33.3}}}, {"quantity": "the saddle's energy from the gas, in eV", "methods_and_checks": ["Plane-wave PAW DFT on slabs in the DFT code, with no zero-point terms. A learned potential proposed the structures, r²SCAN+rVV10 converged them, and any other method is a single point on those. This sort of step missed our check against measurements. Against 3 measured activation energies of hydrides' and HCl's sticking on Si(001) and Ge(001), with zero-point terms added and the lowest of our mechanisms for each, r²SCAN+rVV10 was off by 0.33 eV on average (98% of their mean size), and too low in each. On the same structures the error was 0.26 eV (77%) in HSE06-D3(BJ), 0.21 eV (62%) in rev-vdW-DF2, 0.19 eV (57%) in RPBE. An apparent activation energy of sticking is only a rough measure of the saddle's energy from the gas. RPBE has no dispersion term, so can put a state that dispersion binds, as it does a large adsorbed molecule, far too high. The methods' agreement is therefore also counted without it."], "members": [{"member": "GaAs, at a threefold atom at the trench's edge and the dimer atom that it bears (bare Ga and bare As)", "r²SCAN+rVV10": -0.06, "HSE06-D3(BJ)": -0.08, "rev-vdW-DF2": 0.07, "RPBE": 0.47, "ωB97M-V": 0.24}, {"member": "InAs, at a threefold atom at the trench's edge and the dimer atom that it bears (bare In and bare As)", "r²SCAN+rVV10": 0.01, "HSE06-D3(BJ)": 0.0, "rev-vdW-DF2": 0.13, "RPBE": 0.47}], "agreement": {"margin": 0.03, "all methods but RPBE": {"on_each_member's_sign": {"agree": 0, "disagree": 1, "too_close_to_tell": 1}, "on_each_pair's_order": {"agree": 1, "disagree": 0}}, "all methods": {"on_each_member's_sign": {"agree": 0, "disagree": 1, "too_close_to_tell": 1}, "on_each_pair's_order": {"agree": 0, "disagree": 0, "too_close_to_tell": 1}}, "HSE06-D3(BJ) against r²SCAN+rVV10": {"on_each_member's_sign": {"agree": 1, "disagree": 0, "too_close_to_tell": 1}, "on_each_pair's_order": {"agree": 1, "disagree": 0}, "mean_difference": -0.015, "mean_absolute_difference_as_percent_of_the_mean_size": 42.9, "mean_absolute_difference_in_changes_between_members_as_percent_of_their_mean_size": 14.3}, "rev-vdW-DF2 against r²SCAN+rVV10": {"on_each_member's_sign": {"agree": 0, "disagree": 1, "too_close_to_tell": 1}, "on_each_pair's_order": {"agree": 1, "disagree": 0}, "mean_difference": 0.125, "mean_absolute_difference_as_percent_of_the_mean_size": 357.1, "mean_absolute_difference_in_changes_between_members_as_percent_of_their_mean_size": 14.3}, "RPBE against r²SCAN+rVV10": {"on_each_member's_sign": {"agree": 0, "disagree": 1, "too_close_to_tell": 1}, "on_each_pair's_order": {"agree": 0, "disagree": 0, "too_close_to_tell": 1}, "mean_difference": 0.495, "mean_absolute_difference_as_percent_of_the_mean_size": 1414.3, "mean_absolute_difference_in_changes_between_members_as_percent_of_their_mean_size": 100.0}}}, {"quantity": "the adsorption energy, in eV", "methods_and_checks": ["Plane-wave PAW DFT on slabs in the DFT code, with no zero-point terms. A learned potential proposed the structures, r²SCAN+rVV10 converged them, and any other method is a single point on those. This sort of step missed our check against measurements. Against 3 measured activation energies of hydrides' and HCl's sticking on Si(001) and Ge(001), with zero-point terms added and the lowest of our mechanisms for each, r²SCAN+rVV10 was off by 0.33 eV on average (98% of their mean size), and too low in each. On the same structures the error was 0.26 eV (77%) in HSE06-D3(BJ), 0.21 eV (62%) in rev-vdW-DF2, 0.19 eV (57%) in RPBE. An apparent activation energy of sticking is only a rough measure of the saddle's energy from the gas. RPBE has no dispersion term, so can put a state that dispersion binds, as it does a large adsorbed molecule, far too high. The methods' agreement is therefore also counted without it."], "members": [{"member": "GaAs, at a threefold atom at the trench's edge and the dimer atom that it bears (bare Ga and bare As)", "r²SCAN+rVV10": -0.78, "HSE06-D3(BJ)": -0.89, "rev-vdW-DF2": -0.66, "RPBE": -0.2, "ωB97M-V": -0.73}, {"member": "InAs, at a threefold atom at the trench's edge and the dimer atom that it bears (bare In and bare As)", "r²SCAN+rVV10": -0.66, "HSE06-D3(BJ)": -0.75, "rev-vdW-DF2": -0.56, "RPBE": -0.15}], "agreement": {"margin": 0.03, "all methods but RPBE": {"on_each_member's_sign": {"agree": 2, "disagree": 0}, "on_each_pair's_order": {"agree": 1, "disagree": 0}}, "all methods": {"on_each_member's_sign": {"agree": 2, "disagree": 0}, "on_each_pair's_order": {"agree": 1, "disagree": 0}}, "HSE06-D3(BJ) against r²SCAN+rVV10": {"on_each_member's_sign": {"agree": 2, "disagree": 0}, "on_each_pair's_order": {"agree": 1, "disagree": 0}, "mean_difference": -0.1, "mean_absolute_difference_as_percent_of_the_mean_size": 13.9, "mean_absolute_difference_in_changes_between_members_as_percent_of_their_mean_size": 16.7}, "rev-vdW-DF2 against r²SCAN+rVV10": {"on_each_member's_sign": {"agree": 2, "disagree": 0}, "on_each_pair's_order": {"agree": 1, "disagree": 0}, "mean_difference": 0.11, "mean_absolute_difference_as_percent_of_the_mean_size": 15.3, "mean_absolute_difference_in_changes_between_members_as_percent_of_their_mean_size": 16.7}, "RPBE against r²SCAN+rVV10": {"on_each_member's_sign": {"agree": 2, "disagree": 0}, "on_each_pair's_order": {"agree": 1, "disagree": 0}, "mean_difference": 0.545, "mean_absolute_difference_as_percent_of_the_mean_size": 75.7, "mean_absolute_difference_in_changes_between_members_as_percent_of_their_mean_size": 58.3}}}, {"quantity": "the reaction energy, in eV", "methods_and_checks": ["Plane-wave PAW DFT on slabs in the DFT code, with no zero-point terms. A learned potential proposed the structures, r²SCAN+rVV10 converged them, and any other method is a single point on those. This sort of step missed our check against measurements. Against 3 measured activation energies of hydrides' and HCl's sticking on Si(001) and Ge(001), with zero-point terms added and the lowest of our mechanisms for each, r²SCAN+rVV10 was off by 0.33 eV on average (98% of their mean size), and too low in each. On the same structures the error was 0.26 eV (77%) in HSE06-D3(BJ), 0.21 eV (62%) in rev-vdW-DF2, 0.19 eV (57%) in RPBE. An apparent activation energy of sticking is only a rough measure of the saddle's energy from the gas. RPBE has no dispersion term, so can put a state that dispersion binds, as it does a large adsorbed molecule, far too high. The methods' agreement is therefore also counted without it."], "members": [{"member": "GaAs, at a threefold atom at the trench's edge and the dimer atom that it bears (bare Ga and bare As)", "r²SCAN+rVV10": -1.08, "HSE06-D3(BJ)": -1.19, "rev-vdW-DF2": -0.85, "RPBE": -0.44, "ωB97M-V": -1.14}, {"member": "InAs, at a threefold atom at the trench's edge and the dimer atom that it bears (bare In and bare As)", "r²SCAN+rVV10": -0.91, "HSE06-D3(BJ)": -1.02, "rev-vdW-DF2": -0.69, "RPBE": -0.33}], "agreement": {"margin": 0.03, "all methods but RPBE": {"on_each_member's_sign": {"agree": 2, "disagree": 0}, "on_each_pair's_order": {"agree": 1, "disagree": 0}}, "all methods": {"on_each_member's_sign": {"agree": 2, "disagree": 0}, "on_each_pair's_order": {"agree": 1, "disagree": 0}}, "HSE06-D3(BJ) against r²SCAN+rVV10": {"on_each_member's_sign": {"agree": 2, "disagree": 0}, "on_each_pair's_order": {"agree": 1, "disagree": 0}, "mean_difference": -0.11, "mean_absolute_difference_as_percent_of_the_mean_size": 11.1, "mean_absolute_difference_in_changes_between_members_as_percent_of_their_mean_size": 0.0}, "rev-vdW-DF2 against r²SCAN+rVV10": {"on_each_member's_sign": {"agree": 2, "disagree": 0}, "on_each_pair's_order": {"agree": 1, "disagree": 0}, "mean_difference": 0.225, "mean_absolute_difference_as_percent_of_the_mean_size": 22.6, "mean_absolute_difference_in_changes_between_members_as_percent_of_their_mean_size": 5.9}, "RPBE against r²SCAN+rVV10": {"on_each_member's_sign": {"agree": 2, "disagree": 0}, "on_each_pair's_order": {"agree": 1, "disagree": 0}, "mean_difference": 0.61, "mean_absolute_difference_as_percent_of_the_mean_size": 61.3, "mean_absolute_difference_in_changes_between_members_as_percent_of_their_mean_size": 35.3}}}]}